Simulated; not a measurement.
{"formula": "VO2", "space_group": "P1", "property": "effective masses", "method": {"name": "r²SCAN+U without spin–orbit coupling or phonons, as the bare bands' conductivity masses, averaged over each edge's carriers at 300 K", "program": "The DFT code and BoltzTraP2 26.3.1"}, "notes": ["A carrier's mass is the harmonic mean over directions.", "The distance to the next band is the least at one k-point, among the states within 0.1 eV of the edge.", "A density-of-states mass is that of one band with both spins which would hold as many carriers.", "The moments are held in their order, which a real crystal may have lost at 300 K. Another order, even of nearly the same energy, can halve or double a heavy mass.", "These masses can depend strongly on the U, and with the same U two codes differed by a quarter in one of our tests. Real carriers in such a crystal may hop as small polarons, which are left out.", "Coordinates of k are in the reciprocal axes of the conventional cell.", "The remaining notes are on the crystal's structure and ground state.", "r²SCAN+U can choose the wrong magnetic order, or give one to a crystal that really has none.", "A U can give moments to a compound with one d electron that really has none, as it does the metal SrVO₃, and VO₂, whose ions really pair.", "With a U, an order of the d orbitals can distort a crystal far more than it really does."], "caution": "Some of these results are doubtful; see the notes after them.", "structure": {"cell": {"a": 4.527, "b": 7.328, "c": 7.349, "alpha": 60.96, "beta": 89.51, "gamma": 89.96}, "sites": [["V", "1a", 0, 0, 0], ["V", "1a", 0.0004, 0.6836, 0.8184], ["V", "1a", 0.4875, 0.601, 0.2102], ["V", "1a", 0.4916, 0.391, 0.688], ["V", "1a", 0.5051, 0.8527, 0.4249], ["V", "1a", 0.5069, 0.2873, 0.1165], ["V", "1a", 0.9883, 0.1641, 0.5202], ["O", "1a", 0.2331, 0.8999, 0.5714], ["O", "1a", 0.2362, 0.1947, 0.732], ["O", "1a", 0.2385, 0.7512, 0.0238], ["O", "1a", 0.2531, 0.0412, 0.1554], ["O", "1a", 0.2626, 0.4765, 0.8712], ["O", "1a", 0.2699, 0.3287, 0.296], ["O", "1a", 0.3213, 0.6066, 0.444], ["O", "1a", 0.7294, 0.2265, 0.9277], ["O", "1a", 0.7292, 0.813, 0.2033], ["O", "1a", 0.7349, 0.6551, 0.6425], ["O", "1a", 0.7393, 0.0944, 0.3472], ["O", "1a", 0.749, 0.5218, 0.0557], ["O", "1a", 0.7506, 0.363, 0.4919], ["O", "1a", 0.8374, 0.9432, 0.7805]], "relaxed_in": "r²SCAN+U (U = 1 eV on V)", "starting_structure": "a calculated one from the Open Quantum Materials Database"}, "values": {"electron_mass_mₑ": 4.9, "electron_masses_by_direction_mₑ": {"at 3° from the normal to the bc plane": 1.9, "at 11° from [011]": 16, "at 20° from the normal to the ab plane": 49}, "electron_density_of_states_mass_mₑ": 3.8, "effective_density_of_conduction_states_at_300_K_per_cm3": 1.9e+20, "conduction_bottom_at": "zone-boundary point k = (0, 0.5, 0)", "distance_to_the_next_conduction_band_of_its_spin_eV": 0.17, "distance_to_the_conduction_bottom_of_the_other_spin_eV": 0.93, "hole_mass_mₑ": 7.5, "hole_masses_by_direction_mₑ": {"at 18° from [110]": 6.1, "at 5° from [1−11]": 7.0, "at 12° from [10−1]": 10}, "hole_density_of_states_mass_mₑ": 5.8, "effective_density_of_valence_states_at_300_K_per_cm3": 3.5e+20, "valence_top_at": "zone-boundary point k = (0, 0, 0.5)", "distance_to_the_next_valence_band_of_its_spin_eV": 0.03, "distance_to_the_valence_top_of_the_other_spin_eV": 1.77}, "ground_state": {"method": "r²SCAN+U", "program": "dft", "energy_above_hull_meV_per_atom": 33, "magnetic_order": "ferromagnetic"}, "notes_on_the_results": {"notes": ["HSE06 puts the valence top near k = (0.35, 0.09, −0.3), so the holes' masses may differ from these.", "The gap of these bands, 0.42 eV, is well under HSE06's, 1.82, but HSE06 can overstate the gaps of such compounds, so either may be the nearer.", "The real crystal may be a metal, without these band edges.", "The remaining notes are on the crystal's structure and ground state.", "The crystal's relaxation began in space group P3 with 21 atoms in the primitive cell, and didn't keep that symmetry.", "The crystal lies 33 meV per atom above another structure of this formula, one from our own calculations in space group P2_1/c.", "Another structure of this formula, a measured one (COD 3000344) in space group P2_1/c, lies 24 meV per atom below the crystal."], "on_the_method": {"known_error": "We have no test on magnets or on bands as narrow as its electrons' and holes', whose masses depend strongly on the functional and the U, and whose real carriers often hop as small polarons."}}, "run_times": {"this_property": ["r²SCAN+U single point with band energies, 4 runs (21 atoms, 200 k-points, spin-polarised): from 1.7 min (bands at 320 k-points) to 2.3 min (bands at 136 k-points) on 16 vCPUs (AMD EPYC), summing to 7.5 min.", "BoltzTraP2, band interpolation and Boltzmann transport (21 atoms, 8 bands, 396 irreducible k-points): 8 s on 4 vCPUs (AMD EPYC).", "Together these used 2.0 vCPU-hours."]}}